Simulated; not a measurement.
{"material": "amorphous Si₀.₈Ba₀.₂O₁.₈ on 4H-SiC", "family": "amorphous insulators on GaN and silicon carbide", "design": {"channel": "4H-SiC", "host": "Si", "guest": "Ba", "share": 0.2, "nitrogen": 0}, "what": "one cell of amorphous Si₀.₈Ba₀.₂O₁.₈", "formula": "Ba8O72Si32", "method": "Quenched from the melt with the learned potential PET-MAD, which also gave the vibrations, and relaxed with its cell in r²SCAN (our DFT code). The gap with vibrations is from one snapshot, so its difference from the gap at rest is noisy. A gap is at Γ. It passes over one filled level for every 20 anions, and up to as many empty ones that are spread over fewer than ten atoms. The optical permittivity is from r²SCAN in VASP.", "check_against_measurements": {"summary": "Barriers for holes were compared with 18 photoemission values from three groups, mostly of simple oxides on GaN. A change of insulator within one group's values was 0.63 eV off, against 1.03 eV for predicting no change, but among the metal oxides alone it was hardly better than predicting no change. Barriers for electrons failed the same check (1.6 eV off, no better than no change), and oxynitrides, the interface's own dipole and the other properties are unchecked.", "properties": {"barrier for holes": {"bar": "missed, with an error in a change of 0.63 eV, where 0.5 was allowed and predicting no change gives 1.03", "least_change_taken_as_resolved": "0.65 eV"}}, "failed": {"barrier for electrons": "an error in a change of 1.63 eV, against a bar of 0.50 and 1.60 for predicting no change"}}, "known_limit": "Against 12 measured cases on GaN and SiC, ten of this method's conduction edges were within about 0.8 eV, as often high as low. MgO's was about 3 eV too low, and that of an oxide of Al and Ti 1.5 eV too high. So a change in the barrier for electrons between insulators was no better than predicting none.", "caveats": ["By our own rule, a cell is partly crystallised if its cations' strongest Bragg peak is over half a perfect crystal's. Glassy ones have 0.15 to 0.4 of it, and some lie between.", "The hybrid's gaps of these glasses can miss those of real films by about 2 eV either way. Silica's is 9.9 eV against a measured 8.9 (Afanas'ev and Stesmans, 2000), and MgO's barriers on GaN are 2.3 eV for holes and 0.1 for electrons, against a measured 1.2 and 2.8 (Supardan and colleagues, 2019)."], "quench_ps": 13.8, "partly_crystallised": false, "density_g_cm3": 2.835, "optical_permittivity_zz": 2.274, "gap_ev": {"r2scan": 4.915, "hse06": 5.881, "dielectric_dependent_pbe0": 8.431, "dielectric_dependent_pbe0_with_vibrations": 8.228}, "cations": {"Ba": {"anions_around": 5.875, "median_bond_angstrom": 2.755}, "Si": {"anions_around": 4.062, "median_bond_angstrom": 1.628}}, "largest_force_left_ev_angstrom": 0.023, "structure_from_learned_potential": {"lattice_angstrom": [[12.265, 0.0, 0.0], [0.0, 12.265, 0.0], [0.0, 0.0, 12.265]], "sites_fractional": [["O", 0.8444, 0.4821, 0.3856], ["Si", 0.621, 0.8833, 0.157], ["Si", 0.5218, 0.4992, 0.8421], ["Ba", 0.9958, 0.6236, 0.3369], ["Si", 0.5692, 0.07, 0.7176], ["O", 0.9876, 0.1806, 0.9882], ["O", 0.7407, 0.805, 0.4022], ["O", 0.2831, 0.3574, 0.1807], ["Si", 0.8368, 0.7578, 0.08], ["O", 0.2105, 0.73, 0.8108], ["O", 0.4096, 0.8135, 0.4146], ["Si", 0.2577, 0.2835, 0.2857], ["Si", 0.3817, 0.4526, 0.4132], ["O", 0.0799, 0.9833, 0.5446], ["O", 0.2626, 0.9593, 0.7805], ["O", 0.2908, 0.2548, 0.9885], ["O", 0.1937, 0.817, 0.4641], ["O", 0.0411, 0.6158, 0.7547], ["O", 0.8178, 0.6361, 0.7624], ["Ba", 0.462, 0.1171, 0.9719], ["Si", 0.0836, 0.8528, 0.5285], ["Si", 0.0898, 0.7406, 0.7656], ["Ba", 0.0316, 0.5939, 0.0203], ["Si", 0.3461, 0.0669, 0.3415], ["O", 0.6837, 0.9631, 0.2455], ["O", 0.3226, 0.6826, 0.5621], ["Si", 0.2392, 0.089, 0.7641], ["O", 0.8342, 0.7072, 0.5451], ["O", 0.9414, 0.2213, 0.7839], ["Si", 0.2322, 0.3436, 0.0594], ["O", 0.9187, 0.2164, 0.3584], ["Si", 0.1616, 0.0856, 0.5233], ["O", 0.0114, 0.8042, 0.8525], ["O", 0.4654, 0.4759, 0.9635], ["O", 0.9234, 0.7148, 0.1676], ["O", 0.8452, 0.9016, 0.6052], ["Si", 0.7599, 0.6707, 0.6439], ["O", 0.9505, 0.0127, 0.8597], ["Si", 0.5712, 0.1007, 0.467], ["O", 0.1638, 0.5994, 0.2014], ["Si", 0.0449, 0.5231, 0.6597], ["O", 0.0421, 0.4055, 0.7249], ["Si", 0.7172, 0.933, 0.3692], ["Si", 0.3604, 0.5393, 0.0162], ["O", 0.9708, 0.3841, 0.9237], ["O", 0.3318, 0.6497, 0.9504], ["O", 0.6835, 0.0009, 0.6936], ["O", 0.4569, 0.1017, 0.4013], ["Si", 0.003, 0.1324, 0.8673], ["Si", 0.9424, 0.3544, 0.7984], ["O", 0.219, 0.1186, 0.6359], ["O", 0.5074, 0.4328, 0.4007], ["O", 0.1283, 0.1254, 0.8285], ["O", 0.8866, 0.3346, 0.1178], ["O", 0.3229, 0.5545, 0.3487], ["Si", 0.0338, 0.2627, 0.3928], ["O", 0.4806, 0.9745, 0.7492], ["O", 0.8034, 0.8721, 0.8188], ["O", 0.4808, 0.6219, 0.815], ["O", 0.1011, 0.3407, 0.0758], ["O", 0.8863, 0.8717, 0.0172], ["O", 0.249, 0.0536, 0.4309], ["O", 0.6961, 0.5499, 0.6443], ["O", 0.624, 0.9798, 0.4516], ["O", 0.3998, 0.7918, 0.7892], ["O", 0.8224, 0.3407, 0.5521], ["O", 0.5851, 0.1528, 0.8129], ["Si", 0.7523, 0.5201, 0.7679], ["Si", 0.3718, 0.9036, 0.7288], ["Si", 0.2892, 0.6134, 0.2328], ["O", 0.3121, 0.1648, 0.2603], ["O", 0.1561, 0.5396, 0.5899], ["O", 0.3095, 0.3413, 0.3909], ["O", 0.8202, 0.6713, 0.9844], ["O", 0.5245, 0.8217, 0.2284], ["O", 0.8264, 0.4122, 0.7716], ["Ba", 0.2948, 0.3473, 0.7915], ["Si", 0.8976, 0.4278, 0.4916], ["Si", 0.3425, 0.6737, 0.8184], ["Si", 0.2854, 0.5662, 0.6064], ["O", 0.7128, 0.7908, 0.1242], ["O", 0.0199, 0.3816, 0.4511], ["O", 0.1281, 0.2676, 0.3009], ["O", 0.8383, 0.9664, 0.4141], ["O", 0.5414, 0.1213, 0.5969], ["O", 0.3471, 0.8899, 0.6002], ["O", 0.5732, 0.9364, 0.0493], ["O", 0.9802, 0.8144, 0.455], ["O", 0.656, 0.514, 0.8575], ["O", 0.343, 0.154, 0.801], ["Si", 0.9795, 0.3055, 0.0366], ["Ba", 0.6268, 0.7546, 0.9142], ["Ba", 0.8531, 0.1338, 0.5459], ["Si", 0.8478, 0.8343, 0.484], ["O", 0.6834, 0.7778, 0.6773], ["O", 0.2517, 0.4629, 0.9959], ["O", 0.3765, 0.5654, 0.1424], ["O", 0.3545, 0.4722, 0.5467], ["O", 0.0813, 0.1837, 0.4916], ["O", 0.0812, 0.7965, 0.6469], ["Si", 0.3191, 0.8011, 0.5075], ["Ba", 0.7585, 0.3185, 0.2782], ["O", 0.4936, 0.406, 0.7584], ["O", 0.9432, 0.5245, 0.5777], ["Ba", 0.5976, 0.3614, 0.5709], ["Si", 0.4056, 0.8328, 0.2832], ["Si", 0.7526, 0.8912, 0.6978], ["Si", 0.9151, 0.8886, 0.8907], ["O", 0.3604, 0.9579, 0.2679], ["O", 0.6561, 0.1927, 0.4334], ["O", 0.3049, 0.5675, 0.7373], ["O", 0.3204, 0.7441, 0.2379]]}, "structure_after_r2scan": {"lattice_angstrom": [[11.898, 0.123, 0.214], [0.123, 12.465, 0.061], [0.214, 0.061, 12.442]], "sites_fractional": [["O", 0.8388, 0.4845, 0.3981], ["Si", 0.6234, 0.8849, 0.1563], ["Si", 0.5223, 0.4982, 0.8446], ["Ba", 0.9812, 0.6288, 0.3346], ["Si", 0.5622, 0.0693, 0.715], ["O", 0.9757, 0.1819, 0.9894], ["O", 0.7452, 0.8055, 0.4018], ["O", 0.2856, 0.3523, 0.1791], ["Si", 0.8425, 0.7607, 0.0736], ["O", 0.2098, 0.7289, 0.7988], ["O", 0.423, 0.8126, 0.4146], ["Si", 0.2646, 0.2814, 0.2863], ["Si", 0.3927, 0.4492, 0.406], ["O", 0.0744, 0.9813, 0.5455], ["O", 0.2592, 0.9585, 0.7767], ["O", 0.2916, 0.2546, 0.9879], ["O", 0.207, 0.8243, 0.4682], ["O", 0.039, 0.6161, 0.7513], ["O", 0.8138, 0.6437, 0.7626], ["Ba", 0.46, 0.1109, 0.9662], ["Si", 0.0871, 0.8534, 0.5264], ["Si", 0.0858, 0.7394, 0.7577], ["Ba", 0.0421, 0.5946, 0.02], ["Si", 0.3455, 0.0648, 0.3409], ["O", 0.6848, 0.9583, 0.2466], ["O", 0.3335, 0.6789, 0.5578], ["Si", 0.2365, 0.087, 0.7612], ["O", 0.8362, 0.7093, 0.5451], ["O", 0.9414, 0.228, 0.7874], ["Si", 0.2287, 0.3381, 0.0637], ["O", 0.9122, 0.2272, 0.3608], ["Si", 0.1541, 0.0848, 0.5254], ["O", 0.0084, 0.8104, 0.8416], ["O", 0.4606, 0.4737, 0.9635], ["O", 0.9319, 0.7191, 0.1581], ["O", 0.8474, 0.8998, 0.6019], ["Si", 0.7578, 0.6754, 0.6447], ["O", 0.9417, 0.0192, 0.8573], ["Si", 0.5667, 0.099, 0.4707], ["O", 0.1616, 0.5991, 0.21], ["Si", 0.0479, 0.5231, 0.6597], ["O", 0.053, 0.4081, 0.7277], ["Si", 0.7204, 0.9318, 0.3682], ["Si", 0.3511, 0.5372, 0.0157], ["O", 0.9778, 0.3826, 0.9257], ["O", 0.3124, 0.6391, 0.9434], ["O", 0.6825, 0.0045, 0.6848], ["O", 0.4581, 0.0972, 0.3974], ["Si", 0.9959, 0.1358, 0.8697], ["Si", 0.949, 0.3579, 0.8023], ["O", 0.2095, 0.1148, 0.6363], ["O", 0.5231, 0.4271, 0.3907], ["O", 0.1269, 0.1251, 0.8343], ["O", 0.8707, 0.3378, 0.1152], ["O", 0.3329, 0.5501, 0.3433], ["Si", 0.0307, 0.2649, 0.397], ["O", 0.4824, 0.9701, 0.7585], ["O", 0.7969, 0.8777, 0.815], ["O", 0.4805, 0.6199, 0.8181], ["O", 0.0944, 0.3292, 0.0852], ["O", 0.8837, 0.8745, 0.0094], ["O", 0.2453, 0.0576, 0.4316], ["O", 0.6959, 0.5555, 0.6484], ["O", 0.6271, 0.9815, 0.4534], ["O", 0.4005, 0.7893, 0.7979], ["O", 0.8207, 0.3412, 0.5608], ["O", 0.5818, 0.1539, 0.8037], ["Si", 0.7544, 0.5264, 0.7684], ["Si", 0.3746, 0.8983, 0.7338], ["Si", 0.2904, 0.6141, 0.2357], ["O", 0.3187, 0.1629, 0.2592], ["O", 0.1616, 0.5406, 0.5865], ["O", 0.3204, 0.3402, 0.3851], ["O", 0.8278, 0.6738, 0.9819], ["O", 0.5237, 0.8202, 0.2227], ["O", 0.8341, 0.4218, 0.7744], ["Ba", 0.2942, 0.3443, 0.7962], ["Si", 0.8963, 0.428, 0.499], ["Si", 0.3408, 0.6699, 0.8149], ["Si", 0.2944, 0.5644, 0.6021], ["O", 0.7151, 0.7904, 0.1222], ["O", 0.0217, 0.3816, 0.455], ["O", 0.1324, 0.2654, 0.3084], ["O", 0.8436, 0.964, 0.4109], ["O", 0.5227, 0.1124, 0.5971], ["O", 0.363, 0.8803, 0.606], ["O", 0.5775, 0.9418, 0.0516], ["O", 0.9878, 0.8133, 0.451], ["O", 0.658, 0.5158, 0.862], ["O", 0.3425, 0.1514, 0.7924], ["Si", 0.9714, 0.3046, 0.0383], ["Ba", 0.6288, 0.7515, 0.9176], ["Ba", 0.8457, 0.132, 0.5427], ["Si", 0.8512, 0.8356, 0.4828], ["O", 0.6785, 0.7828, 0.677], ["O", 0.2425, 0.4588, 0.0054], ["O", 0.3745, 0.5723, 0.1356], ["O", 0.3661, 0.4712, 0.5391], ["O", 0.0701, 0.1817, 0.4948], ["O", 0.0789, 0.7916, 0.6397], ["Si", 0.3326, 0.7993, 0.5118], ["Ba", 0.744, 0.3344, 0.2875], ["O", 0.4982, 0.4075, 0.762], ["O", 0.9418, 0.5211, 0.584], ["Ba", 0.5987, 0.3657, 0.5741], ["Si", 0.4048, 0.8309, 0.2866], ["Si", 0.7495, 0.8933, 0.6944], ["Si", 0.9107, 0.8948, 0.8839], ["O", 0.3556, 0.9542, 0.2737], ["O", 0.6523, 0.193, 0.4444], ["O", 0.3105, 0.5657, 0.7312], ["O", 0.3187, 0.7423, 0.2481]]}, "run_times": ["r²SCAN and HSE06 on the channel's crystal in our DFT code (8 atoms): 8 s on 16 vCPUs (Intel Xeon).", "melt, quench and vibrations of the glass with PET-MAD, 6 runs (112 atoms): 2,638 to 3,218 s each on 4 vCPUs (AMD EPYC).", "r²SCAN relaxation of the glass in our DFT code, 6 runs (112 atoms): 131 to 828 s each on 16 vCPUs (AMD EPYC, Intel Xeon).", "levels of the glass in our DFT code, once with HSE06 and twice with dielectric-dependent PBE0, 6 runs (112 atoms): 359 to 433 s each on 16 vCPUs (AMD EPYC).", "melt and quench of the insulator on the channel with PET-MAD, 10 runs (278 atoms): 1,139 to 3,439 s each on 16 vCPUs (AMD EPYC, Intel Xeon).", "r²SCAN relaxation of the stack in our DFT code, 10 runs (374 atoms): 170 to 473 s each on 16 vCPUs (Intel Xeon)."]}